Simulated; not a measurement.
{"formula": "Pd3CuAu4", "space_group": "C2/m", "property": "optical response and colour of a metal", "method": {"name": "r²SCAN", "program": "dft", "known_error": "In our tests on 21 metals, its reflectance near 633 nm missed the measured one by 4 percentage points in the median, but by 19 to 28 in copper, TiN and AuAl₂, and in an earlier test by 38 in VN."}, "notes": ["The spectrum is that of independent particles, without local fields or spin–orbit coupling. The free electrons' damping isn't calculated, but taken as 0.1 eV. The transitions between bands are smeared by 0.1 eV, and their lifetimes, which would smooth peaks and dips, are left out.", "A reflectance is a flat surface's at normal incidence, and the colour is that of its mirror reflection in daylight. They and ε are means over polarisations. The film is free-standing and has that mean ε, and the sunlight is AM1.5G. The sphere is far smaller than the wavelength, and a value for a range is a mean over photon energy.", "r²SCAN puts the filled d bands of Au too high, so any transitions from them begin too low, in a true metal by some tenths of an eV.", "The lowest plasmon is taken as the first energy at which ε₁ rises through zero with an ε₂ under 2, or under 5 if that zero is sharp. The strongest peak of energy loss can lie far higher. Over 8 eV ε₁ often grazes zero, so the plasmon can be many eV wide, and another zero could have counted. Its energy hasn't been tested against measurement."], "structure": {"cell": {"a": 8.761, "b": 4.042, "c": 8.035, "beta": 117.27}, "sites": [["Pd", "2a", 0, 0, 0], ["Pd", "4i", 0.4988, 0, 0.2556], ["Cu", "2c", 0, 0, 0.5], ["Au", "4i", 0.2498, 0, 0.3777], ["Au", "4i", 0.2487, 0, 0.8709]], "relaxed_in": "r²SCAN", "starting_structure": "a calculated one from the Alexandria database"}, "values": {"unscreened_plasma_energy_of_free_electrons_eV": 6.22, "least_unscreened_plasma_energy_over_polarisations_eV": 5.87, "polarisation_of_plasmon_and_onset": "in the direction in which the crystal conducts best", "lowest_plasmon_eV": 22.48, "interband_onset_eV": null, "reflectance_percent": {"450 nm": 51, "550 nm": 56, "633 nm": 60, "650 nm": 61}, "permittivity_at_633_nm": {"ε1": -6.8, "ε2": 16}, "interband_ε2": {"0.5 eV": 38, "0.75 eV": 22, "1 eV": 23, "1.25 eV": 22, "1.5 eV": 20, "2 eV": 15, "3 eV": 11, "5 eV": 4.9}, "plasmonic_quality_−ε1/ε2_at_633_nm": 0.43, "colour_CIELAB": {"L*": 80, "a*": 2, "b*": 4, "C*": 5}, "sunlight_absorbed_by_an_opaque_piece_percent": 35, "daylight_through_a_10_nm_film_percent": 29, "width_of_hyperbolic_range_eV": 0.0, "absorption_of_a_small_sphere_in_water_um2_per_um3": {"400 to 700 nm": 20, "700 to 1350 nm": 5.4}, "mean_interband_ε2_from_800_to_2500_nm": 23}, "ground_state": {"method": "r²SCAN", "program": "dft", "energy_above_hull_meV_per_atom": 18, "magnetic_order": "none"}, "notes_on_the_results": {"notes": ["The free electrons' plasma energy is 6.22 eV (6.6 along c, 6.2 along b and 5.9 perpendicular to the bc plane). The plasmon is given for light polarised in the direction in which the crystal conducts best. That polarisation's ε₁ first rises through zero at 6.73 eV, but with an ε₂ of 3.9 that is too damped to count as a plasmon. With such a loss a zero counts only if its width is under a fifth of its energy, and this one's width is more than that energy. The lowest zero that is sharp, or has little loss, is the plasmon at 22.48 eV.", "For light polarised in the direction in which the crystal conducts best, the ε₂ of the transitions between bands is already over 1 at 0.3 eV, the lowest energy that is looked at, so no onset is given. A clear window, in which it stays under 1 just above the plasmon, is looked for only where the plasmon lies under 5 eV.", "At 633 nm, depending on the polarisation, the reflectance runs from 59 to 61%, a contrast of 2 points.", "The absorption of a small sphere of it in water has no strong, clear peak between 0.5 and 5 eV, but rises to 85 μm² per μm³ by 5 eV. The sphere's plasmon needs ε₁ near −3.5 and a small ε₂.", "From 5.54 eV to 6.73 eV, ε₁ is negative for one polarisation and positive for another. But to count as hyperbolic it has to be larger in size than ε₂ in both, and no such range is 0.05 eV wide. Within that stretch it comes nearest at 6.25 eV, where ε is −0.27 + 4.3i along b and 0.26 + 4.0i nearly perpendicular to the bc plane."]}, "run_times": {"this_property": ["r²SCAN single point with independent-particle optics (8 atoms, 480 k-points, 240-point k-mesh for the optics, 130 bands, k·p interpolation between the k-points): 3.4 min on 4 vCPUs (AMD EPYC)."]}}